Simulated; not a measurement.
{"formula": "Co3CdN", "space_group": "Pm-3m", "property": "surface energy and work function", "of": {"face": "(1 1 0)", "termination": "half a plane of Co, with CoCdN at 1.35 Å beneath it as cut"}, "method": {"name": "r²SCAN on a slab", "program": "dft", "known_error": "In our r²SCAN tests on four faces of Fe and Ni, work functions were 0.25 to 1.0 eV too low, and Fe's mean surface energy matched measurement; other magnets' are untested."}, "notes": ["The slab was started in the crystal's magnetic order, and no other was tried at the face.", "The surface stress is rough: in our test on one face of a metal, it went from 0.8 to 1.9 N/m with the mesh and the thickness.", "The moments are sizes, for each element's outermost atoms, however deep those lie. Each is within a sphere whose radius is about 0.4 of its atom's shortest bond, so a change in that bond at the face changes the value by that alone.", "The cut leaves half of one plane on each side, and a face that ends in a whole plane can have very different values.", "The cut breaks 29.1 Co–Cd (2.70 Å), 29.1 Co–Co (2.70 Å) and 9.7 Co–N (1.91 Å) bonds per nm², for the two new faces together.", "The slab is bare and stoichiometric. A learned potential (PET-OMat) chose its cut and starting positions, from which r²SCAN relaxed it. A reconstruction may have been missed, and no other thickness was tried.", "The remaining notes are on the crystal's structure and ground state.", "r²SCAN can give a metal moments that are too large, or that the real one lacks, and can choose the wrong order.", "r²SCAN puts the magnetic metals Cr, Fe and Co too low in energy beside many of their compounds, so this crystal's energy above the hull may be too high."], "structure": {"cell": {"a": 3.822}, "sites": [["Co", "3c", 0, 0.5, 0.5], ["Cd", "1a", 0, 0, 0], ["N", "1b", 0.5, 0.5, 0.5]], "relaxed_in": "r²SCAN", "starting_structure": "a measured one from the Crystallography Open Database", "slab": {"atoms": 40, "thickness_A": 10.8, "surface_cell": {"a": 5.4, "b": 7.64, "gamma": 90.0}}}, "values": {"surface_energy_J_per_m2": 1.72, "work_function_eV": 4.47, "tensile_surface_stress_averaged_over_directions_N_per_m": 1.1, "outer_atoms_move_out_from_slab_middle_A": {"Co": -0.26}, "moment_within_spheres_of_topmost_atoms_μB": {"Co": 1.85}, "their_moment_within_spheres_in_the_crystal_μB": {"Co": 1.25}}, "ground_state": {"method": "r²SCAN", "program": "dft", "energy_above_hull_meV_per_atom": 77, "magnetic_order": "ferromagnetic"}, "notes_on_the_results": {"notes": ["Another cut of this face gives 1.84 J/m², as the mean of its two sides."]}, "run_times": {"this_property": ["The learned potential PET-OMat, first guess at the structure, which DFT may not use (5 atoms): 8 s on 4 vCPUs (AMD EPYC).", "The learned potential PET-OMat, screening and relaxations of candidate slabs, 3 runs (at most 96 atoms): from 29 s (1 face) to 2.3 min (7 faces) on 16 vCPUs (AMD EPYC), summing to 3.4 min.", "r²SCAN relaxation in a fixed cell (15 atoms, 100 k-points, spin-polarised, cell with vacuum, 6 steps): 2.4 min on 4 vCPUs (Intel Xeon 6975P-C).", "r²SCAN relaxation in a fixed cell, 4 runs (spin-polarised, cell with vacuum): from 1.8 min (40 atoms, 35 k-points, 6 steps) to 7.1 min (50 atoms, 28 k-points, 9 steps) on 16 vCPUs (Intel Xeon), summing to 13 min.", "r²SCAN single point, 7 runs (spin-polarised): from 35 s (5 atoms, 3,825 k-points) to 6.6 min (40 atoms, 80 k-points, cell with vacuum) on 4 vCPUs, summing to 20 min.", "r²SCAN single point, 3 runs (spin-polarised, cell with vacuum): from 88 s (25 atoms, 100 k-points) to 4.5 min (50 atoms, 60 k-points) on 16 vCPUs, summing to 9.2 min.", "Together these used 8.4 vCPU-hours.", "These runs were for 5 cuts of its faces together."]}}